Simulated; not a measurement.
{"formula": "Mg3MnNi8", "space_group": "R3m", "property": "electric field gradients and quadrupole couplings", "method": {"name": "r²SCAN", "program": "our DFT code", "known_error": "In our tests on 74 crystals, none a known magnet or with a U, 83 quadrupole couplings lay typically 10% from the measured ones, but small ones can be far off, and in four salts with nearly degenerate d orbitals Fe's Mössbauer splittings were mostly 1.6 to 3 times too large."}, "notes": ["The gradients are for atoms at rest. Vzz is the tensor's principal value of largest size. A coupling is the size of eQVzz/h, for the isotope's tabulated quadrupole moment Q (Stone, IAEA, INDC(NDS)-0833, 2021). A site's number counts its element's sites in the structure's order.", "The gradient at Ni1, Ni2, Ni3 and Ni4 is less sure than the known error says. In our repeats of gradients over 0.3 × 10²¹ V/m² that passed our other checks, our DFT code's and VASP's sizes differed by over a quarter at 17 of 48 sites of Ni and 12 of 44 of Ir, against 4% of all others.", "The gradients are those of the magnetic state, whose order, uneven filling of the orbitals or slight distortion can give a site a gradient or an asymmetry that the structure's symmetry forbids. Where it makes a site's atoms differ, the largest is given. An NQR line leaves out the hyperfine field of that order, which would split it.", "The remaining notes are on the crystal's structure and ground state.", "r²SCAN can give a metal moments that are too large, or that the real one lacks, and can choose the wrong order."], "caution": "The crystal's structure or ground state is in some doubt; see the notes after the results.", "values": {"sites": {"Mg1": {"Vzz_1e21_V_per_m2": 0.13, "asymmetry": 0.0, "isotope": "25Mg", "quadrupole_coupling_size_MHz": 0.616, "highest_NQR_line_MHz": 0.185}, "Mg2": {"Vzz_1e21_V_per_m2": 0.05, "asymmetry": 0.0, "isotope": "25Mg", "quadrupole_coupling_size_MHz": 0.252, "highest_NQR_line_MHz": 0.076}, "Mg3": {"Vzz_1e21_V_per_m2": -0.1, "asymmetry": 0.0, "isotope": "25Mg", "quadrupole_coupling_size_MHz": 0.468, "highest_NQR_line_MHz": 0.14}, "Mn": {"Vzz_1e21_V_per_m2": -0.26, "asymmetry": 0.0, "Vzz_axis": "along c (towards a neighbouring Mg)", "isotope": "55Mn", "quadrupole_coupling_size_MHz": 2.06, "highest_NQR_line_MHz": 0.619}, "Ni1": {"Vzz_1e21_V_per_m2": -1.25, "asymmetry": 0.0, "isotope": "61Ni", "quadrupole_coupling_size_MHz": 4.9, "highest_NQR_line_MHz": 2.45}, "Ni2": {"Vzz_1e21_V_per_m2": -2.39, "asymmetry": 0.0, "isotope": "61Ni", "quadrupole_coupling_size_MHz": 9.34, "highest_NQR_line_MHz": 4.67}, "Ni3": {"Vzz_1e21_V_per_m2": -1.82, "asymmetry": 0.11, "isotope": "61Ni", "quadrupole_coupling_size_MHz": 7.13, "highest_NQR_line_MHz": 3.57}, "Ni4": {"Vzz_1e21_V_per_m2": -1.98, "asymmetry": 0.06, "isotope": "61Ni", "quadrupole_coupling_size_MHz": 7.77, "highest_NQR_line_MHz": 3.89}}}, "structure": {"cell": {"a": 4.749, "c": 23.268}, "sites": [["Mg", "3a", 0, 0, 0], ["Mg", "3a", 0, 0, 0.126], ["Mg", "3a", 0, 0, 0.5025], ["Mn", "3a", 0, 0, 0.6266], ["Ni", "3a", 0, 0, 0.3136], ["Ni", "3a", 0, 0, 0.8136], ["Ni", "9b", 0.1662, 0.8338, 0.8978], ["Ni", "9b", 0.1674, 0.8326, 0.3961]], "relaxed_in": "r²SCAN", "starting_structure": "a calculated one from the Alexandria database"}, "ground_state": {"method": "r²SCAN", "program": "our DFT code", "energy_above_hull_meV_per_atom": 24, "magnetic_order": "ferromagnetic", "kind_of_order_is_decided_in_this_method": false}, "notes_on_the_results": {"notes": ["By Löwdin's projections, Mn's d orbitals hold 5.57 electrons, and dxy + dx²−y² − (dxz + dyz)/2 − dz² is −0.01, with z along the axis of Vzz. These counts move charge from anions to cations, so they compare only between sites with like neighbours, and to about 0.03 electron. A positive imbalance makes Vzz more positive, but uneven p orbitals, which aren't counted, often outweigh it.", "At Mg1, Mg2, Mg3, Ni1, Ni2, Ni3 and Ni4, a coarser mesh of k-points may change the gradient by up to a quarter, or by 0.04 × 10²¹ V/m² where it is small.", "The remaining notes are on the crystal's structure and ground state.", "The magnetic order is undecided, since the lowest states are too close to rank with confidence."]}, "run_times": {"this_property": ["Our DFT code, r²SCAN single point with electric field gradients, 2 runs (12 atoms, spin-polarised): 71 s (784 k-points) and 1.8 min (1,323 k-points) on 16 vCPUs (AMD EPYC).", "Our DFT code, r²SCAN single point (12 atoms, 784 k-points, spin-polarised): 1.7 min on 16 vCPUs (AMD EPYC).", "Together these used 75 vCPU-minutes."]}}